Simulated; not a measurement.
{"formula": "AgMg2AlTe4", "space_group": "I-42m", "property": "self-trapping of a carrier as a small polaron", "of": {"carrier": "electron"}, "method": {"name": "r²SCAN+rVV10 supercell at one k-point, searched from several distortions in PBEsol, with the carrier's self-interaction avoided by taking its energy from an orbital of the distorted, neutral cell and its forces from a run with a twentieth of it, and corrected for the cell's size", "program": "VASP 6.6.1, with our DFT code for the permittivities, and pydefect 0.10.1 for the correction", "known_error": "In 34 cases in oxides and halides, of which only three were free holes, it agreed with measurement on whether a carrier traps itself."}, "notes": ["A starting distortion around a single atom was calculated for Al and Ag, and for no other element.", "The values leave out spin–orbit coupling.", "The remaining notes are on the crystal's structure and ground state.", "r²SCAN+rVV10 puts Cu's and Ag's filled d levels too high, so such a compound's gap is typically 0.6 to 1.1 eV too narrow, and can close.", "With spin–orbit coupling a gap in r²SCAN+rVV10 is usually too narrow, so it needn't be nearer the real one than the gap without."], "structure": {"cell": {"a": 6.402, "c": 12.414}, "sites": [["Ag", "2a", 0, 0, 0], ["Mg", "4d", 0, 0.5, 0.25], ["Al", "2b", 0, 0, 0.5], ["Te", "8i", 0.2378, 0.2378, 0.3794]], "relaxed_in": "r²SCAN+rVV10", "starting_structure": "a calculated one from the Alexandria database"}, "values": {"trapping_energy_eV": 0.0}, "ground_state": {"method": "r²SCAN+rVV10", "program": "our DFT code", "energy_above_hull_meV_per_atom": 6, "magnetic_order": "none"}, "notes_on_the_results": {"notes": ["The supercell has 48 atoms, and its images lie 11.9 Å apart. In that cell, at one mean-value k-point, away from Γ, VASP relaxed two starting distortions with PBEsol, and then with r²SCAN+rVV10 the lowest that stayed localised and the likeliest that didn't. In r²SCAN+rVV10, at that k-point, the undistorted cell's lowest empty orbital is 49% on Te, 25% on Ag and 22% on Al, counting only what lies within spheres about the atoms, which would miss much of it if it is s-like.", "No self-trapped electron was found. Held on and around one Al (one with 4 Te neighbours), it costs 0.41 eV more than a free electron at the conduction-band bottom, and is on the verge of spreading out. So the trapping energy is given as 0. A large polaron, wider than the cell, isn't ruled out."]}, "run_times": {"this_property": ["Our DFT code, r²SCAN single point, 2 runs (8 atoms): 10 s (36 k-points) and 26 s (147 k-points) on 4 vCPUs.", "Our DFT code, r²SCAN single point with band energies, 2 runs (8 atoms, 36 k-points): 8 s (bands at 3 k-points) and 17 s (bands at 39 k-points) on 4 vCPUs (Intel Xeon 6975P-C).", "Our DFT code, r²SCAN DFPT Γ-point phonons, permittivity and Born charges with their ground state (8 atoms, 75 k-points, 7×7×7 k-mesh for the density and further k-points of its own for the field's response): 43 s on 16 vCPUs (AMD EPYC).", "pydefect, finite-size charge corrections, 2 runs: 3 s each on 4 vCPUs (AMD EPYC)."]}}